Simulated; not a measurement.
{"step": "Rh(Me-amd)(CO)2* + O* → Rh(CO)2* + CH3NC(CH3)(O)NCH3*", "abbreviations": {"Me-amd": "N,N'-dimethylacetamidinate, C4H9N2"}, "face": "Rh(111)", "about": "Part of a network of reactions for the thermal atomic layer deposition of Rh on itself. The slab was cut from the crystal at rev-vdW-DF2's lattice (a = 3.811 Å), and is 6.6 Å thick, with its lowest 50% of atoms held. In rev-vdW-DF2's tests of this slab with Cl, CO and an adatom, a finer k-mesh than the energies' moved an energy of adsorption by up to 0.01 eV (0.6%), a wider cell (where the site was the same) by 0.04 eV (2.1%), and more held layers by 0.06 eV (3.0%), where the percentages are of those energies' mean size. The clean slab has no moment in rev-vdW-DF2, but r²SCAN+rVV10 has a magnetic state that is 3 meV an atom lower, which isn't used.", "method": "Plane-wave PAW DFT in our DFT code. rev-vdW-DF2 made the structures and vibrations, from starts that learned potentials proposed, and r²SCAN+rVV10, optB88-vdW and RPBE are single points on those structures. optB88-vdW is close kin to rev-vdW-DF2, so their agreement shows little, and RPBE has no dispersion, so it binds large fragments too weakly. A star marks what is adsorbed. Each fragment is alone in its cell on a clean face, where a film that grows is crowded and rough. Energies are electronic, with no zero-point energy unless they say so. The slab is Rh100, with its lowest 50 atoms held, in a cell of 1.57 nm² by 25 Å, with a dipole correction. Its k-mesh is 2×2 shifted for structures and 3×3 for energies, which are extrapolated from a Gaussian smearing of 0.2 eV. Each energy had a search for lower electronic states. rev-vdW-DF2's also tested for a magnet, and the other methods have spin only where it found one. Wavenumbers are with the slab held still, so by the reduced mass the stretch of a bond to one of its atoms is too low, by up to about half where that atom is much the lighter. Reactants and products are each at their lowest found, and apart, from runs that aren't among those timed here. For a metal complex that any cycle doses, a whole silane, H2, O2, O3 and N2O, that is only among the forms in which it lands from the gas. Atoms count as bonded within 1.22 times the sum of their covalent radii plus 0.1 Å, and hollows of different stacking aren't told apart.", "search": "The learned potential PET-MAD began 64 scans, and refined the lowest. Another learned potential climbed from 32 copies of the lowest tops. DFT tried 2 of the lowest paths, and a lower one may exist. Moves between sites and conformers are taken to be faster than the step. One calculator jumped between all these structures, which is the likely cause of any warning on its trajectory's energy.", "known_errors": ["Against 15 barriers of small molecules on Ru, Rh, Ir and NiAl, derived from measurements (three are those of functionals that match molecular beams, one of them RPBE), the mean absolute error was 0.41 eV (46% of the mean size) in rev-vdW-DF2, 0.50 (55%) in r²SCAN+rVV10, 0.35 (39%) in optB88-vdW and 0.16 (18%) in RPBE. On average rev-vdW-DF2 put the 7 from the gas 0.56 eV (77%) too low, the 5 splittings on the surface 0.29 eV (31%) too low and the 3 recombinations 0.28 eV (22%) too high. In rev-vdW-DF2, 29 differences between them of over 0.2 eV (0.87 on average) were 58% off, and 86% had the right sign. So rev-vdW-DF2 missed our pass mark (0.2 eV and 25%, with differences under 50% off and 85% right in sign). RPBE met it. Trends between faces are barely tested. No measured case had a halogen, a precursor or a large ligand, or was on Mo or a silicide.", "In all 26 whole reactions that were checked against tabulated enthalpies (of metal halides, carbonyls and RuO₄), all four methods put the way from the gaseous precursor to the film too far uphill, by a mean 1.6 to 1.9 eV a molecule (47% to 57% of the mean size). Their spread doesn't show this error, and how it's shared among the steps is unknown.", "A random 162 steps were searched again on PET-MAD alone, about three times as hard and from another seed. In rev-vdW-DF2 its top was over 0.1 eV lower (about 14% of a typical barrier) in 24, and that much higher in 11. Only 10 of the lower ones were converged saddles that lead to the products, and those were at most 0.5 eV lower.", "As a test of the program alone, VASP made r²SCAN+rVV10 single points on the same structures for 1099 steps of smaller fragments without spin. Its barriers differed from our DFT code's by a mean 0.004 eV (0.6% of their mean size), and by at most 0.03."], "outcome": "On the lowest proposed path DFT couldn't converge this step's saddle, so the barrier is only an estimate, which may be too high or too low. The top is no stationary point: DFT relaxed it with its reacting coordinates held where PET-MAD's path was highest, and with springs on any other bond within the adsorbate that was about to part. Its distances from the slab were held too, as a first relaxation slid away from that point or was otherwise unsound. ", "reaction_energy_eV": {"rev-vdW-DF2": 0.89, "r²SCAN+rVV10": 0.86, "optB88-vdW": 0.97, "RPBE": 1.0, "range": "0.14 eV, 15% of their mean size (0.11 eV without RPBE)", "signs": "agree"}, "in_rev-vdW-DF2": {"apart": {"Rh(Me-amd)(CO)2*": "Rh to 3 Rh; N to 1 Rh; C to 3 Rh; C to 1 Rh", "O*": "O to 3 Rh", "Rh(CO)2*": "Rh to 3 Rh; C to 1 Rh; C to 3 Rh", "CH3NC(CH3)(O)NCH3*": "N to 2 Rh (×2); O to 1 Rh"}, "at_the_top": {"bonds_to_the_slab_Å": {"Rh1–Rh(s)": [2.53, 2.53, 2.67], "N6–Rh(s)": [1.96], "N12–Rh(s)": [2.05, 2.11], "C19–Rh(s)": [2.01], "O21–Rh(s)": [2.12, 2.16]}, "own_bonds_Å": {"C2–N6": 1.44, "N6–C7": 1.43, "C7–C8": 1.52, "C7–N12": 1.55, "N12–C13": 1.47, "Rh1–C17": 1.86, "C17–O18": 1.16, "Rh1–C19": 1.99, "C19–O20": 1.18, "C7–O21": 1.4}, "bader_charge_e": -0.99, "bader_charges_e": {"Rh1": 0.24, "C2": 0.34, "N6": -0.92, "C7": 1.06, "C8": 0.02, "N12": -0.84, "C13": 0.3, "C17": 0.9, "O18": -1.12, "C19": 0.83, "O20": -1.09, "O21": -0.95}, "work_function_eV": {"clean": 5.42, "with_it": 5.03}, "d_band_centre_of_the_bonded_atoms_when_clean_eV": -1.77, "largest_move_of_a_slab_atom_Å": 0.22, "wavenumbers_cm-1": "15i 44 45 67 75 97 121 136 148 163 175 203 210 240 263 285 303 313 317 345 361 371 392 393 417 428 471 483 522 563 610 666 807 854 1010 1036 1048 1056 1062 1082 1109 1152 1207 1351 1373 1376 1383 1389 1403 1415 1441 1449 1808 1928 2797 2802 2883 2938 2957 2977 2986 3043 3064"}}, "notes": ["Whatever has over nine atoms other than H is in a wider cell than the rest. Each energy is taken against its own cell's clean slab."], "notes_on_the_results": {"doubts": ["Rh(Me-amd)(CO)2* has a ligand that touches its Rh only by another atom than the usual C, which is 2.60 Å away.", "Rh(CO)2* has a ligand that touches its Rh only by another atom than the usual C, which is 2.59 Å away."]}, "run_times": ["a search for a fragment's poses with the learned potential PET-MAD (120 atoms): 2,304 s on 16 vCPUs (AMD EPYC).", "a search for a step's saddles with the learned potential PET-MAD (121 atoms): 5,410 s on 16 vCPUs (Intel Xeon).", "rev-vdW-DF2 search for a saddle and its ends in our DFT code, with the learned potential PET-MAD choosing the steps (121 atoms): 7,826 s on 16 vCPUs (AMD EPYC).", "rev-vdW-DF2 relaxation of a slab in our DFT code (100 atoms): 59 s on 16 vCPUs (AMD EPYC).", "rev-vdW-DF2 single point on a slab in our DFT code, with a search for lower electronic states, 3 runs (100 to 121 atoms): 37 to 1,565 s each on 16 vCPUs (AMD EPYC, Intel Xeon).", "r²SCAN+rVV10 single point on a slab in our DFT code, with a search for lower electronic states, 2 runs (100 to 121 atoms): 352 to 1,320 s each on 16 vCPUs (AMD EPYC).", "optB88-vdW single point on a slab in our DFT code, with a search for lower electronic states, 2 runs (100 to 121 atoms): 75 to 156 s each on 16 vCPUs (AMD EPYC, Intel Xeon).", "RPBE single point on a slab in our DFT code, with a search for lower electronic states, 2 runs (100 to 121 atoms): 57 to 87 s each on 16 vCPUs (AMD EPYC).", "searches for saddles and their ends with a learned potential, and not DFT (121 atoms): 23 s on one shared H100.", "rev-vdW-DF2 relaxation of a held top in our DFT code, with the learned potential PET-MAD choosing the steps (121 atoms): 356 s on 16 vCPUs (Intel Xeon).", "rev-vdW-DF2 force constants of an adsorbate by finite differences in our DFT code, 4 runs (121 atoms): 1,330 to 4,430 s each on 16 vCPUs (AMD EPYC, Intel Xeon)."]}